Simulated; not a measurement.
{"formula": "Sr2Mg2Bi3", "space_group": "C2/m", "property": "Bader charges", "method": {"name": "r²SCAN+rVV10, with Bader's analysis of the density", "program": "our DFT code", "known_error": "In our tests on over 100 crystals, our DFT code's and VASP's mean charges of an element differed by 0.01 e in the median, and by about 0.3 e at most, in perchlorates, where our DFT code's match a calculation with all the electrons."}, "notes": ["Sites are numbered by element in the order of the structure's list, and are given only where an element's atoms differ by 0.05 e or more.", "A Bader charge is not an oxidation state: in a salt it's usually smaller, and in an alloy it also counts how the atoms share the space.", "Our own script averages the atoms' charges, and gives any maximum of the density on a bond between two like atoms of a non-metal or metalloid to those atoms.", "The values leave out spin–orbit coupling.", "The remaining notes are on the crystal's structure and ground state.", "The ground state's two gaps alone don't show whether spin–orbit coupling has inverted the bands.", "Without spin–orbit coupling, the gap in r²SCAN+rVV10 of a compound of Pb, Bi or Po can be far wider than the real one, as it is in PbTe and Bi₂Te₃.", "With spin–orbit coupling a gap in r²SCAN+rVV10 is usually too narrow, unless the bands are inverted, so it needn't be nearer the real one than the gap without."], "structure": {"cell": {"a": 17.632, "b": 4.819, "c": 13.304, "beta": 125.75}, "sites": [["Sr", "4i", 0.1046, 0, 0.4544], ["Sr", "4i", 0.2348, 0, 0.8332], ["Mg", "4i", 0.0854, 0, 0.1576], ["Mg", "4i", 0.4587, 0, 0.1839], ["Bi", "4i", 0.1217, 0, 0.9691], ["Bi", "4i", 0.3408, 0, 0.6847], ["Bi", "4i", 0.4122, 0, 0.3682]], "relaxed_in": "r²SCAN+rVV10", "starting_structure": "a calculated one from the Alexandria database"}, "values": {"mean_charges_e": {"Sr": 1.4, "Mg": 1.5, "Bi": -1.93}, "charges_of_unlike_sites_e": {"Bi1": -2.22, "Bi2": -2.14, "Bi3": -1.44}, "mean_basin_volumes_Å3": {"Sr": 21.6, "Mg": 8.5, "Bi": 56.4}}, "ground_state": {"method": "r²SCAN+rVV10", "program": "our DFT code", "energy_above_hull_meV_per_atom": 14, "magnetic_order": "none"}, "run_times": {"this_property": ["Our DFT code, r²SCAN+rVV10 single point with Bader charges (14 atoms, 108 k-points): 19 s on 16 vCPUs (AMD EPYC)."]}}